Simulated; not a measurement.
{"formula": "Ca3Cu2Sn3", "space_group": "Cmcm", "property": "Mössbauer parameters", "of": {"nucleus": "119Sn"}, "method": {"name": "r²SCAN", "program": "dft", "known_error": "In our tests its isomer shifts missed 27 measured ones by 0.12 mm/s on average, and its splittings were typically a quarter off, and too large for tin(II)."}, "notes": ["The parameters are for atoms at rest. Velocities are for the γ ray of 23.87 keV. The splitting has the sign of eQVzz, for the excited level's tabulated quadrupole moment Q of −132 mb (Stone, IAEA, INDC(NDS)-0833, 2021). A site's number counts its element's sites in the structure's order.", "The isomer shift is against CaSnO₃ or SnO₂, from the density at the nucleus by a straight line that is fitted to the measured shifts of 27 sites. How well it ranks similar crystals hasn't been tested.", "Spin–orbit coupling is left out, which can move the gradients at and beside Sn. In our tests it moved some heavy elements' by next to nothing, and Bi's in Bi₂Se₃ by over half."], "values": {"sites": {"Sn1": {"isomer_shift_mm_per_s": 1.86, "quadrupole_splitting_mm_per_s": -0.56, "Vzz_1e21_V_per_m2": 6.63, "asymmetry": 0.38, "Vzz_axis": "along c"}, "Sn2": {"isomer_shift_mm_per_s": 1.93, "quadrupole_splitting_mm_per_s": -1.41, "Vzz_1e21_V_per_m2": 16.9, "asymmetry": 0.18, "Vzz_axis": "at 71° to its shortest bond (to Cu)"}}, "mean_isomer_shift_mm_per_s": 1.91}, "structure": {"cell": {"a": 4.537, "b": 11.067, "c": 15.338}, "sites": [["Ca", "4c", 0, 0.1332, 0.25], ["Ca", "8f", 0, 0.414, 0.1105], ["Cu", "8f", 0, 0.2906, 0.6006], ["Sn", "4c", 0, 0.836, 0.25], ["Sn", "8f", 0, 0.1256, 0.038]], "relaxed_in": "r²SCAN", "starting_structure": "a calculated one from the Alexandria database"}, "ground_state": {"method": "r²SCAN", "program": "dft", "energy_above_hull_meV_per_atom": 14, "magnetic_order": "none"}, "notes_on_the_results": {"notes": ["By Löwdin's projections, Sn1's valence shell holds 1.45 s and 3.54 p electrons, of which the p orbital along the axis of Vzz holds 1.10 electrons, and the two across it 1.22 each on average; Sn2's valence shell holds 1.48 s and 3.23 p electrons, of which the p orbital along the axis of Vzz holds 0.90 electrons, and the two across it 1.17 each on average. These counts move charge from anions to cations, so they compare only between sites with like neighbours, and to about 0.03 electron. In our tests such counts followed large changes of a gradient, but not always those of about 10%. In a few test crystals an s electron was worth about +3.6 mm/s of shift, and a p electron −0.4."]}, "run_times": {"this_property": ["r²SCAN single point with electric field gradients, 2 runs (16 atoms): 17 s (288 k-points) and 20 s (480 k-points) on 16 vCPUs (AMD EPYC).", "r²SCAN single point (16 atoms, 288 k-points): 28 s on 16 vCPUs (AMD EPYC).", "Together these used 17 vCPU-minutes."]}}